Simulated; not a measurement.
{"formula": "AuSbSe3", "space_group": "C2/m", "property": "Mössbauer parameters", "of": {"nucleus": "121Sb"}, "method": {"name": "r²SCAN+rVV10", "program": "dft", "known_error": "In our tests its isomer shifts missed 16 measured ones by 0.5 mm/s on average, and its quadrupole couplings missed 83 measured ones of various elements, three of them Sb's, by 10% in the median."}, "notes": ["The parameters are for atoms at rest. Velocities are for the γ ray of 37.13 keV. The coupling is eQVzz, for the ground level's tabulated quadrupole moment Q of −543 mb (Stone, IAEA, INDC(NDS)-0833, 2021).", "The isomer shift is against InSb, from the density at the nucleus by a straight line that is fitted to the measured shifts of 16 sites. In our tests that line put InSb itself at +0.47 mm/s, and not at zero. How well it ranks similar crystals hasn't been tested.", "Spin–orbit coupling is left out, which can move the gradients at and beside Au and Sb. In our tests it moved some heavy elements' by next to nothing, and Bi's in Bi₂Se₃ by over half.", "The remaining notes are on the crystal's structure and ground state.", "Without spin–orbit coupling, a narrow gap in r²SCAN+rVV10 of a compound of Sb, Te, Hg or Tl can be too wide as well as too narrow."], "structure": {"cell": {"a": 7.119, "b": 11.38, "c": 7.518, "beta": 117.78}, "sites": [["Au", "4g", 0, 0.1718, 0], ["Sb", "4h", 0, 0.1772, 0.5], ["Se", "4i", 0.0276, 0, 0.2177], ["Se", "8j", 0.0446, 0.3273, 0.2581]], "relaxed_in": "r²SCAN+rVV10", "starting_structure": "a calculated one from the Open Quantum Materials Database"}, "values": {"sites": {"Sb": {"isomer_shift_mm_per_s": -4.44, "quadrupole_coupling_mm_per_s": 5.59, "Vzz_1e21_V_per_m2": -12.7, "asymmetry": 0.59, "Vzz_axis": "along b"}}}, "ground_state": {"method": "r²SCAN+rVV10", "program": "dft", "energy_above_hull_meV_per_atom": 58, "magnetic_order": "none"}, "notes_on_the_results": {"notes": ["By Löwdin's projections, Sb's valence shell holds 1.80 s and 2.55 p electrons, of which the p orbital along the axis of Vzz holds 0.91 electrons, and the two across it 0.82 each on average. These counts move charge from anions to cations, so they compare only between sites with like neighbours, and to about 0.03 electron. In our tests an imbalance of under 0.2 electron followed the gradient poorly. In a few test crystals an s electron was worth about −19 mm/s of shift, and a p electron +1."]}, "run_times": {"this_property": ["r²SCAN+rVV10 single point with electric field gradients (10 atoms, 160 k-points): 13 s on 16 vCPUs (AMD EPYC).", "r²SCAN+rVV10 single point (10 atoms, 160 k-points): 16 s on 16 vCPUs (AMD EPYC).", "Together these used 7.7 vCPU-minutes."]}}